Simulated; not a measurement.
{"material": "amorphous Si₁O₀.₄₄N₁.₀₄ on SiGe₃", "family": "amorphous insulators on silicon, germanium and other cubic channels", "design": {"channel": "SiGe3", "host": "Si", "guest": null, "share": 0.5, "nitrogen": 0.7}, "what": "one periodic stack of amorphous Si₁O₀.₄₄N₁.₀₄ and SiGe₃(001), with two interfaces", "formula": "Ge64N74O31Si87", "method": "A stack is periodic, with two abrupt interfaces on SiGe₃(001), and has no native oxide, interlayer, hydrogen or fixed charge. The insulator has just enough extra anions to take the electrons of the faces' cut bonds. The channel is an unstrained, ordered cell of eight atoms, and not a random alloy. The insulator was melted and quenched between the faces by the learned potential PET-MAD, with every mass set to 25 u, under restraints that keep the channel whole, its back bonds free of anions, the anions apart and the film unpolarised. Then r²SCAN relaxed it for up to about eight steps at one k-point, with the channel's inner planes held, and lined up the two sides by the potentials at their atoms. The insulator's edges are medians over 5 cells of the glass alone, which PET-MAD quenched and r²SCAN relaxed. They are from PBE0 with 1/ε∞ of exact exchange, in one snapshot of PET-MAD's zero-point and 300 K vibrations. The channel's edges are HSE06's at r²SCAN's lattice, with the valence edge raised as spin–orbit coupling raises r²SCAN's. The code is our DFT code, but for the channel's lattice and spin–orbit shift and the glass's ε∞, which are VASP's.", "check_against_measurements": {"summary": "This method failed its check, against internal photoemission from one group on 12 channels and photoemission from seven groups on silicon. Between channels, a change in the insulator's conduction edge over the channel's valence edge was 0.68 eV off (root mean square), where 0.5 was allowed and predicting no change gives 0.70. A change of insulator was 0.69 eV off for electrons, against 0.64, and 0.87 for holes, against 0.92. Without silica, both were about twice as far off as predicting no change. Against internal photoemission, the conduction edges of insulators other than silica lay 0.5 eV too low on silicon, on average, and 0.5 eV too high on germanium. Barriers for holes were 0.7 eV too high on average, and Al₂O₃'s and HfO₂'s on silicon 0.9 to 2.3 eV too high. Nine of the alloy channels weren't compared, SiGe among them. The channel's gap, which the barrier for electrons subtracts, is unchecked, as are the density, the permittivity and the bonds.", "properties": {}}, "caveats": ["The potential feels no long-range field, and it sets where the ions near the interface end up, and so the interface's dipole. Melting eight pairs again in r²SCAN moved their mean barriers by up to 0.7 eV, and the standard errors leave that out.", "A stack has a gap if r²SCAN gives it over 0.3 eV at its one k-point. The others are averaged in, and the mean is unsound if they are the majority.", "By our own rule, a cell is partly crystallised if its cations' strongest Bragg peak is over half a perfect crystal's. Glassy ones have 0.15 to 0.4 of it, and some lie between.", "The hybrid's gaps of these glasses can miss those of real films by about 2 eV either way. Silica's is 9.9 eV against a measured 8.9 (Afanas'ev and Stesmans, 2000)."], "this_stack": {"electron_barrier_ev": null, "hole_barrier_ev": null, "r2scan_gap_at_one_k_point_ev": 0.028}, "mean_of_all_stacks": {"electron_barrier_ev": null, "hole_barrier_ev": null, "percent_with_a_gap": 10.0}, "partly_crystallised": false, "strongest_bragg_peak_of_the_cations": 0.207, "mean_atom_of_the_channel_faces": {"bonds_to_insulator_anions": 1.562, "bonds_to_insulator_cations": 0.188, "bonds_along_the_face": 0.125, "share_with_under_four_bonds": 0.312}, "largest_force_left_ev_angstrom": 0.061, "quench_ps": 13.8, "structure_from_learned_potential": {"lattice_angstrom": [[11.229, 0.0, 0.0], [0.0, 11.229, 0.0], [0.0, 0.0, 32.606]], "sites_fractional": [["Ge", 0.9767, 0.0054, 0.422], ["Ge", 0.3067, 0.2643, 0.4335], ["Ge", 0.9906, 0.4619, 0.4414], ["Ge", 0.3094, 0.7745, 0.4393], ["Ge", 0.5635, 0.0525, 0.4336], ["Ge", 0.7403, 0.2779, 0.449], ["Ge", 0.4929, 0.4941, 0.43], ["Ge", 0.6854, 0.7744, 0.4465], ["Ge", 0.3951, 0.119, 0.3867], ["Ge", 0.3803, 0.6265, 0.3831], ["Ge", 0.8504, 0.152, 0.3921], ["Ge", 0.8826, 0.5995, 0.3928], ["Si", 0.1385, 0.3662, 0.3948], ["Si", 0.109, 0.8759, 0.3872], ["Si", 0.6317, 0.3783, 0.3897], ["Si", 0.6242, 0.8856, 0.3868], ["Si", 0.2511, 0.9972, 0.3474], ["Si", 0.2421, 0.4987, 0.3469], ["Si", 0.7537, 0.0028, 0.346], ["Si", 0.7455, 0.4994, 0.3463], ["Ge", 0.0051, 0.2525, 0.3483], ["Ge", 0.9931, 0.7439, 0.346], ["Ge", 0.5074, 0.2552, 0.3447], ["Ge", 0.5065, 0.7565, 0.3432], ["Ge", 0.1264, 0.1236, 0.3013], ["Ge", 0.3736, 0.3764, 0.3013], ["Ge", 0.1264, 0.6236, 0.3013], ["Ge", 0.3736, 0.8764, 0.3013], ["Ge", 0.6264, 0.1236, 0.3013], ["Ge", 0.8736, 0.3764, 0.3013], ["Ge", 0.6264, 0.6236, 0.3013], ["Ge", 0.8736, 0.8764, 0.3013], ["Ge", 0.0014, 0.9986, 0.2573], ["Ge", 0.2486, 0.2514, 0.2573], ["Ge", 0.0014, 0.4986, 0.2573], ["Ge", 0.2486, 0.7514, 0.2573], ["Ge", 0.5014, 0.9986, 0.2573], ["Ge", 0.7486, 0.2514, 0.2573], ["Ge", 0.5014, 0.4986, 0.2573], ["Ge", 0.7486, 0.7514, 0.2573], ["Ge", 0.3736, 0.1236, 0.2143], ["Ge", 0.3736, 0.6236, 0.2143], ["Ge", 0.8736, 0.1236, 0.2143], ["Ge", 0.8736, 0.6236, 0.2143], ["Si", 0.1264, 0.3764, 0.2143], ["Si", 0.1264, 0.8764, 0.2143], ["Si", 0.6264, 0.3764, 0.2143], ["Si", 0.6264, 0.8764, 0.2143], ["Si", 0.2486, 0.9986, 0.1722], ["Si", 0.2486, 0.4986, 0.1722], ["Si", 0.7486, 0.9986, 0.1722], ["Si", 0.7486, 0.4986, 0.1722], ["Ge", 0.0014, 0.2514, 0.1722], ["Ge", 0.0014, 0.7514, 0.1722], ["Ge", 0.5014, 0.2514, 0.1722], ["Ge", 0.5014, 0.7514, 0.1722], ["Ge", 0.1264, 0.1236, 0.1291], ["Ge", 0.3736, 0.3764, 0.1291], ["Ge", 0.1264, 0.6236, 0.1291], ["Ge", 0.3736, 0.8764, 0.1291], ["Ge", 0.6264, 0.1236, 0.1291], ["Ge", 0.8736, 0.3764, 0.1291], ["Ge", 0.6264, 0.6236, 0.1291], ["Ge", 0.8736, 0.8764, 0.1291], ["Ge", 0.0002, 0.9977, 0.0847], ["Ge", 0.2424, 0.2593, 0.0838], ["Ge", 0.0007, 0.503, 0.0852], ["Ge", 0.2611, 0.735, 0.0876], ["Ge", 0.5028, 0.998, 0.0864], ["Ge", 0.7559, 0.248, 0.0853], ["Ge", 0.5043, 0.5018, 0.0839], ["Ge", 0.7469, 0.7531, 0.08], ["Ge", 0.377, 0.1295, 0.0468], ["Ge", 0.381, 0.6219, 0.0362], ["Ge", 0.8712, 0.1171, 0.0382], ["Ge", 0.8916, 0.6288, 0.0374], ["Si", 0.12, 0.387, 0.039], ["Si", 0.1319, 0.8594, 0.0516], ["Si", 0.6392, 0.3802, 0.0449], ["Si", 0.6118, 0.882, 0.0371], ["Si", 0.2522, 0.9852, 0.0161], ["Si", 0.2413, 0.5074, 0.9922], ["Si", 0.7238, 0.0123, 0.9946], ["Si", 0.7757, 0.4836, 0.0005], ["Ge", 0.9396, 0.3079, 0.0075], ["Ge", 0.0633, 0.73, 0.9955], ["Ge", 0.5333, 0.2317, 0.0065], ["Ge", 0.4193, 0.8248, 0.9995], ["Si", 0.9018, 0.6447, 0.4945], ["O", 0.952, 0.4113, 0.6958], ["Si", 0.5233, 0.8083, 0.9106], ["N", 0.0946, 0.8349, 0.8203], ["O", 0.8062, 0.5276, 0.7489], ["O", 0.8925, 0.9657, 0.8149], ["N", 0.7613, 0.7341, 0.6023], ["Si", 0.7842, 0.8483, 0.6388], ["Si", 0.0485, 0.2727, 0.5761], ["N", 0.3069, 0.652, 0.4784], ["O", 0.2795, 0.1868, 0.8085], ["Si", 0.1005, 0.8743, 0.9124], ["Si", 0.214, 0.8924, 0.6456], ["Si", 0.797, 0.7954, 0.7337], ["Si", 0.6358, 0.2488, 0.8041], ["N", 0.0715, 0.9448, 0.5721], ["N", 0.7321, 0.563, 0.9627], ["Si", 0.1925, 0.0422, 0.5719], ["Si", 0.5636, 0.447, 0.6553], ["Si", 0.6799, 0.5564, 0.7249], ["N", 0.7021, 0.4952, 0.6766], ["N", 0.2849, 0.1623, 0.4766], ["N", 0.0591, 0.1533, 0.8386], ["N", 0.6377, 0.1281, 0.9893], ["Si", 0.2913, 0.533, 0.6514], ["N", 0.3704, 0.3435, 0.7355], ["Si", 0.5727, 0.9688, 0.6742], ["Si", 0.186, 0.5216, 0.7854], ["Si", 0.491, 0.5613, 0.8858], ["Si", 0.2257, 0.431, 0.5706], ["O", 0.1883, 0.9914, 0.9165], ["Si", 0.0008, 0.8532, 0.7839], ["Si", 0.868, 0.6858, 0.5691], ["Si", 0.5914, 0.1777, 0.6512], ["N", 0.0171, 0.9513, 0.7447], ["Si", 0.0517, 0.4671, 0.8388], ["O", 0.2761, 0.1888, 0.6806], ["O", 0.5145, 0.6727, 0.5986], ["Si", 0.4593, 0.6234, 0.4867], ["N", 0.0026, 0.7061, 0.5957], ["N", 0.5559, 0.474, 0.7424], ["Si", 0.5252, 0.3235, 0.7279], ["Si", 0.9999, 0.1062, 0.735], ["N", 0.1965, 0.6433, 0.9716], ["Si", 0.835, 0.4382, 0.8506], ["Si", 0.1217, 0.865, 0.4791], ["Si", 0.1791, 0.7338, 0.8426], ["N", 0.1334, 0.1694, 0.5522], ["O", 0.1877, 0.5488, 0.544], ["Si", 0.9611, 0.0332, 0.8544], ["Si", 0.1437, 0.2305, 0.7996], ["N", 0.6183, 0.1848, 0.8919], ["N", 0.5582, 0.4396, 0.9011], ["N", 0.3167, 0.0525, 0.5415], ["Si", 0.9832, 0.9267, 0.6925], ["Si", 0.261, 0.1985, 0.5267], ["Si", 0.4793, 0.5447, 0.58], ["N", 0.3015, 0.3411, 0.537], ["N", 0.9719, 0.3817, 0.8745], ["Si", 0.8246, 0.3988, 0.6728], ["N", 0.7985, 0.938, 0.9613], ["Si", 0.7374, 0.1699, 0.7208], ["Si", 0.242, 0.2962, 0.7108], ["Si", 0.0602, 0.5023, 0.7015], ["O", 0.3171, 0.7456, 0.8297], ["O", 0.9875, 0.0744, 0.6857], ["O", 0.8172, 0.6664, 0.4508], ["N", 0.9199, 0.5181, 0.8176], ["O", 0.8676, 0.9526, 0.6185], ["O", 0.4698, 0.3119, 0.9657], ["O", 0.143, 0.0526, 0.9899], ["Si", 0.7288, 0.6251, 0.9157], ["Si", 0.7477, 0.189, 0.8644], ["Si", 0.5816, 0.8859, 0.507], ["N", 0.9864, 0.9366, 0.4736], ["Si", 0.5844, 0.8173, 0.7493], ["O", 0.8543, 0.0084, 0.5405], ["Si", 0.3487, 0.0247, 0.4912], ["N", 0.7491, 0.318, 0.8345], ["Si", 0.6102, 0.7874, 0.5952], ["Si", 0.1715, 0.6265, 0.5033], ["Si", 0.6175, 0.317, 0.5687], ["N", 0.9364, 0.1732, 0.5948], ["N", 0.2101, 0.6629, 0.6403], ["O", 0.073, 0.2035, 0.9244], ["N", 0.8532, 0.5605, 0.5358], ["O", 0.2872, 0.1801, 0.9545], ["N", 0.9087, 0.7404, 0.7659], ["O", 0.303, 0.9387, 0.6826], ["O", 0.0041, 0.6136, 0.6757], ["Si", 0.2838, 0.6951, 0.9282], ["N", 0.5482, 0.747, 0.48], ["N", 0.6725, 0.0836, 0.6847], ["Si", 0.1072, 0.7946, 0.5714], ["N", 0.8892, 0.7705, 0.5243], ["N", 0.4022, 0.3794, 0.4585], ["Si", 0.3513, 0.3007, 0.9381], ["O", 0.437, 0.0684, 0.8482], ["N", 0.851, 0.8478, 0.6876], ["O", 0.4672, 0.5725, 0.8369], ["N", 0.9724, 0.9255, 0.8907], ["O", 0.8179, 0.7407, 0.9133], ["N", 0.232, 0.7698, 0.6107], ["N", 0.7167, 0.9012, 0.7626], ["Si", 0.064, 0.7045, 0.6443], ["N", 0.0807, 0.8461, 0.665], ["O", 0.5229, 0.9046, 0.715], ["N", 0.6651, 0.2141, 0.6076], ["N", 0.2329, 0.0274, 0.6213], ["O", 0.3577, 0.5883, 0.9073], ["Si", 0.1679, 0.1089, 0.944], ["N", 0.7228, 0.9006, 0.4814], ["N", 0.1343, 0.3666, 0.6028], ["O", 0.7746, 0.5317, 0.881], ["N", 0.4776, 0.0727, 0.651], ["N", 0.039, 0.5874, 0.4772], ["N", 0.8605, 0.3922, 0.4706], ["N", 0.0201, 0.8254, 0.9544], ["N", 0.1844, 0.7596, 0.8954], ["N", 0.3775, 0.2745, 0.8878], ["N", 0.7645, 0.3294, 0.5529], ["O", 0.8505, 0.3729, 0.6254], ["N", 0.8778, 0.1419, 0.8818], ["Si", 0.33, 0.0689, 0.6588], ["N", 0.581, 0.9293, 0.8945], ["N", 0.1438, 0.3811, 0.8084], ["Si", 0.924, 0.586, 0.7711], ["O", 0.1323, 0.7875, 0.4317], ["N", 0.5451, 0.3054, 0.6759], ["Si", 0.0015, 0.2347, 0.8809], ["N", 0.0665, 0.548, 0.7515], ["N", 0.6254, 0.2321, 0.7528], ["N", 0.4954, 0.9934, 0.4819], ["N", 0.4009, 0.7946, 0.943], ["O", 0.9905, 0.3531, 0.5387], ["N", 0.4636, 0.529, 0.5284], ["Si", 0.5299, 0.3131, 0.8798], ["Si", 0.7764, 0.018, 0.787], ["N", 0.324, 0.571, 0.7683], ["N", 0.428, 0.5273, 0.6764], ["N", 0.6753, 0.7077, 0.7259], ["N", 0.5043, 0.7572, 0.7837], ["N", 0.8462, 0.1213, 0.7544], ["Si", 0.9354, 0.0226, 0.5817], ["O", 0.7896, 0.2753, 0.6942], ["N", 0.1149, 0.2105, 0.7467], ["Si", 0.4327, 0.3771, 0.5116], ["N", 0.5347, 0.2855, 0.5289], ["Si", 0.81, 0.2586, 0.597], ["N", 0.5069, 0.2875, 0.8261], ["Si", 0.5676, 0.0519, 0.8685], ["Si", 0.3848, 0.2027, 0.8405], ["Si", 0.8634, 0.4084, 0.5251], ["N", 0.1996, 0.444, 0.6878], ["Si", 0.4061, 0.4988, 0.731], ["N", 0.6326, 0.8682, 0.6413], ["Si", 0.8586, 0.908, 0.5051], ["N", 0.1356, 0.7687, 0.5203], ["N", 0.1477, 0.5859, 0.8327], ["Si", 0.8836, 0.8602, 0.9306], ["N", 0.2643, 0.9149, 0.4688], ["N", 0.5776, 0.8711, 0.5561], ["Si", 0.4104, 0.6658, 0.8035], ["N", 0.5859, 0.6751, 0.9035], ["N", 0.6846, 0.0951, 0.824], ["O", 0.3364, 0.5008, 0.6014], ["O", 0.2686, 0.4121, 0.9556], ["N", 0.5641, 0.437, 0.6022]]}, "structure_after_r2scan": {"lattice_angstrom": [[11.229, 0.0, 0.0], [0.0, 11.229, 0.0], [0.0, 0.0, 32.606]], "sites_fractional": [["Ge", 0.9716, 0.003, 0.4196], ["Ge", 0.2994, 0.2625, 0.4313], ["Ge", 0.9817, 0.458, 0.4388], ["Ge", 0.3061, 0.7737, 0.437], ["Ge", 0.558, 0.0523, 0.4322], ["Ge", 0.7348, 0.2757, 0.4429], ["Ge", 0.4873, 0.4934, 0.4288], ["Ge", 0.6773, 0.7716, 0.4432], ["Ge", 0.3913, 0.1202, 0.3857], ["Ge", 0.3805, 0.6251, 0.3816], ["Ge", 0.8479, 0.153, 0.3898], ["Ge", 0.8812, 0.5965, 0.3907], ["Si", 0.1337, 0.365, 0.394], ["Si", 0.1073, 0.8759, 0.3852], ["Si", 0.6253, 0.3807, 0.3885], ["Si", 0.619, 0.8862, 0.3847], ["Si", 0.2516, 0.9973, 0.3465], ["Si", 0.24, 0.4987, 0.3467], ["Si", 0.7523, 0.0012, 0.3448], ["Si", 0.7433, 0.4979, 0.3454], ["Ge", 0.0045, 0.2514, 0.3468], ["Ge", 0.99, 0.7429, 0.3451], ["Ge", 0.5063, 0.2546, 0.3438], ["Ge", 0.5052, 0.7558, 0.3419], ["Ge", 0.1264, 0.1236, 0.3013], ["Ge", 0.3736, 0.3764, 0.3013], ["Ge", 0.1264, 0.6236, 0.3013], ["Ge", 0.3736, 0.8764, 0.3013], ["Ge", 0.6264, 0.1236, 0.3013], ["Ge", 0.8736, 0.3764, 0.3013], ["Ge", 0.6264, 0.6236, 0.3013], ["Ge", 0.8736, 0.8764, 0.3013], ["Ge", 0.0014, 0.9986, 0.2573], ["Ge", 0.2486, 0.2514, 0.2573], ["Ge", 0.0014, 0.4986, 0.2573], ["Ge", 0.2486, 0.7514, 0.2573], ["Ge", 0.5014, 0.9986, 0.2573], ["Ge", 0.7486, 0.2514, 0.2573], ["Ge", 0.5014, 0.4986, 0.2573], ["Ge", 0.7486, 0.7514, 0.2573], ["Ge", 0.3736, 0.1236, 0.2143], ["Ge", 0.3736, 0.6236, 0.2143], ["Ge", 0.8736, 0.1236, 0.2143], ["Ge", 0.8736, 0.6236, 0.2143], ["Si", 0.1264, 0.3764, 0.2143], ["Si", 0.1264, 0.8764, 0.2143], ["Si", 0.6264, 0.3764, 0.2143], ["Si", 0.6264, 0.8764, 0.2143], ["Si", 0.2486, 0.9986, 0.1722], ["Si", 0.2486, 0.4986, 0.1722], ["Si", 0.7486, 0.9986, 0.1722], ["Si", 0.7486, 0.4986, 0.1722], ["Ge", 0.0014, 0.2514, 0.1722], ["Ge", 0.0014, 0.7514, 0.1722], ["Ge", 0.5014, 0.2514, 0.1722], ["Ge", 0.5014, 0.7514, 0.1722], ["Ge", 0.1264, 0.1236, 0.1291], ["Ge", 0.3736, 0.3764, 0.1291], ["Ge", 0.1264, 0.6236, 0.1291], ["Ge", 0.3736, 0.8764, 0.1291], ["Ge", 0.6264, 0.1236, 0.1291], ["Ge", 0.8736, 0.3764, 0.1291], ["Ge", 0.6264, 0.6236, 0.1291], ["Ge", 0.8736, 0.8764, 0.1291], ["Ge", 0.001, 0.994, 0.0847], ["Ge", 0.2432, 0.2584, 0.0838], ["Ge", 0.9995, 0.5036, 0.0851], ["Ge", 0.2599, 0.7341, 0.087], ["Ge", 0.5021, 0.9986, 0.0855], ["Ge", 0.7542, 0.2484, 0.0845], ["Ge", 0.5036, 0.5016, 0.0835], ["Ge", 0.7477, 0.7527, 0.0794], ["Ge", 0.3727, 0.1272, 0.0451], ["Ge", 0.3777, 0.6184, 0.0353], ["Ge", 0.8731, 0.1139, 0.0381], ["Ge", 0.8884, 0.6265, 0.0361], ["Si", 0.1184, 0.3843, 0.039], ["Si", 0.1289, 0.8553, 0.0498], ["Si", 0.6339, 0.3784, 0.0434], ["Si", 0.6071, 0.8768, 0.0363], ["Si", 0.2474, 0.9825, 0.0142], ["Si", 0.2373, 0.5056, 0.9911], ["Si", 0.7241, 0.0101, 0.9935], ["Si", 0.7665, 0.4859, 0.9993], ["Ge", 0.9335, 0.3081, 0.0097], ["Ge", 0.0587, 0.728, 0.9937], ["Ge", 0.5285, 0.2291, 0.0046], ["Ge", 0.4123, 0.8197, 0.9979], ["Si", 0.8926, 0.6407, 0.4911], ["O", 0.9378, 0.4015, 0.6923], ["Si", 0.5157, 0.8043, 0.9091], ["N", 0.0779, 0.8296, 0.8188], ["O", 0.7928, 0.5202, 0.745], ["O", 0.8788, 0.9576, 0.8115], ["N", 0.7486, 0.7298, 0.5983], ["Si", 0.7711, 0.8429, 0.6359], ["Si", 0.0346, 0.2699, 0.5729], ["N", 0.2985, 0.6491, 0.475], ["O", 0.2674, 0.1804, 0.8057], ["Si", 0.0911, 0.8687, 0.9094], ["Si", 0.2009, 0.8833, 0.6428], ["Si", 0.7839, 0.7877, 0.7309], ["Si", 0.6234, 0.2409, 0.8011], ["N", 0.0581, 0.9408, 0.5674], ["N", 0.7224, 0.5483, 0.958], ["Si", 0.1792, 0.0376, 0.5694], ["Si", 0.5478, 0.4388, 0.6529], ["Si", 0.6656, 0.548, 0.7217], ["N", 0.6871, 0.4876, 0.6732], ["N", 0.2756, 0.1604, 0.4739], ["N", 0.0458, 0.1452, 0.8347], ["N", 0.6279, 0.118, 0.9891], ["Si", 0.2749, 0.5248, 0.6488], ["N", 0.3555, 0.3352, 0.7318], ["Si", 0.5583, 0.9623, 0.6708], ["Si", 0.1705, 0.5144, 0.7821], ["Si", 0.4798, 0.5593, 0.8823], ["Si", 0.2134, 0.4283, 0.5674], ["O", 0.179, 0.986, 0.9128], ["Si", 0.9843, 0.8461, 0.782], ["Si", 0.8558, 0.6808, 0.5656], ["Si", 0.5765, 0.1706, 0.6483], ["N", 0.0037, 0.9424, 0.7421], ["Si", 0.0383, 0.4591, 0.8358], ["O", 0.2599, 0.1821, 0.6767], ["O", 0.5009, 0.6673, 0.596], ["Si", 0.4504, 0.6215, 0.4851], ["N", 0.9905, 0.7005, 0.5914], ["N", 0.5411, 0.4658, 0.7386], ["Si", 0.5101, 0.3143, 0.7253], ["Si", 0.9862, 0.0975, 0.7322], ["N", 0.1895, 0.6384, 0.9691], ["Si", 0.8222, 0.4302, 0.8475], ["Si", 0.1143, 0.8612, 0.4762], ["Si", 0.1647, 0.7273, 0.84], ["N", 0.1228, 0.1668, 0.5501], ["O", 0.1786, 0.5449, 0.54], ["Si", 0.9502, 0.0237, 0.8511], ["Si", 0.1314, 0.2231, 0.7966], ["N", 0.607, 0.1796, 0.8892], ["N", 0.546, 0.4357, 0.8964], ["N", 0.3028, 0.0481, 0.5383], ["Si", 0.9712, 0.9172, 0.6902], ["Si", 0.2496, 0.1945, 0.5244], ["Si", 0.4647, 0.5393, 0.5782], ["N", 0.2898, 0.3381, 0.5335], ["N", 0.9584, 0.3726, 0.871], ["Si", 0.8098, 0.3914, 0.6698], ["N", 0.7904, 0.9323, 0.9591], ["Si", 0.7238, 0.162, 0.7174], ["Si", 0.2251, 0.2866, 0.7085], ["Si", 0.045, 0.4937, 0.6982], ["O", 0.3003, 0.7402, 0.8242], ["O", 0.976, 0.0645, 0.6827], ["O", 0.8105, 0.6631, 0.4464], ["N", 0.9066, 0.5082, 0.8139], ["O", 0.8535, 0.9461, 0.6143], ["O", 0.4667, 0.3011, 0.9615], ["O", 0.1378, 0.0443, 0.9867], ["Si", 0.7181, 0.6177, 0.9125], ["Si", 0.7362, 0.1816, 0.8615], ["Si", 0.5716, 0.8823, 0.5041], ["N", 0.9766, 0.931, 0.47], ["Si", 0.5711, 0.8111, 0.7451], ["O", 0.8429, 0.0067, 0.5367], ["Si", 0.3392, 0.0228, 0.4886], ["N", 0.7375, 0.3096, 0.831], ["Si", 0.5974, 0.7806, 0.5926], ["Si", 0.1628, 0.6239, 0.5001], ["Si", 0.6037, 0.3115, 0.5661], ["N", 0.923, 0.1692, 0.5908], ["N", 0.1943, 0.6538, 0.6357], ["O", 0.0634, 0.1945, 0.9206], ["N", 0.8415, 0.5553, 0.5313], ["O", 0.2769, 0.1762, 0.9515], ["N", 0.8944, 0.7326, 0.7631], ["O", 0.2879, 0.931, 0.6799], ["O", 0.9872, 0.6036, 0.6715], ["Si", 0.2751, 0.6912, 0.926], ["N", 0.5388, 0.7451, 0.4756], ["N", 0.6585, 0.076, 0.681], ["Si", 0.096, 0.7902, 0.5684], ["N", 0.8771, 0.7659, 0.5203], ["N", 0.3934, 0.3789, 0.4553], ["Si", 0.3439, 0.2957, 0.9362], ["O", 0.424, 0.0628, 0.8466], ["N", 0.8378, 0.8401, 0.6843], ["O", 0.456, 0.57, 0.8331], ["N", 0.961, 0.9175, 0.8881], ["O", 0.8074, 0.7334, 0.9121], ["N", 0.2193, 0.7639, 0.6069], ["N", 0.7015, 0.8943, 0.7591], ["Si", 0.0489, 0.6952, 0.641], ["N", 0.0667, 0.8375, 0.6614], ["O", 0.5076, 0.8962, 0.711], ["N", 0.6502, 0.2073, 0.604], ["N", 0.2199, 0.0181, 0.6182], ["O", 0.3475, 0.5856, 0.9036], ["Si", 0.1595, 0.1023, 0.941], ["N", 0.7135, 0.8984, 0.4777], ["N", 0.1174, 0.3683, 0.5986], ["O", 0.761, 0.5267, 0.8766], ["N", 0.4624, 0.0652, 0.6476], ["N", 0.0302, 0.5845, 0.4735], ["N", 0.8478, 0.388, 0.4669], ["N", 0.0122, 0.8195, 0.9517], ["N", 0.1757, 0.7538, 0.8925], ["N", 0.3658, 0.2727, 0.885], ["N", 0.75, 0.3239, 0.5496], ["O", 0.8355, 0.3681, 0.622], ["N", 0.8661, 0.1327, 0.878], ["Si", 0.3148, 0.0615, 0.6564], ["N", 0.5738, 0.9225, 0.8909], ["N", 0.13, 0.3739, 0.8051], ["Si", 0.9096, 0.5779, 0.7681], ["O", 0.1278, 0.7846, 0.4278], ["N", 0.5299, 0.2972, 0.6729], ["Si", 0.9894, 0.2254, 0.8776], ["N", 0.0515, 0.5412, 0.7478], ["N", 0.6123, 0.2239, 0.7496], ["N", 0.4862, 0.9917, 0.4791], ["N", 0.3923, 0.7905, 0.9409], ["O", 0.9765, 0.3448, 0.5339], ["N", 0.4528, 0.5261, 0.526], ["Si", 0.5187, 0.3064, 0.8766], ["Si", 0.7621, 0.011, 0.7841], ["N", 0.3085, 0.5634, 0.7646], ["N", 0.4119, 0.5181, 0.6729], ["N", 0.6609, 0.7001, 0.7229], ["N", 0.4847, 0.7484, 0.7777], ["N", 0.8327, 0.1127, 0.7509], ["Si", 0.9227, 0.0184, 0.5787], ["O", 0.775, 0.2652, 0.6893], ["N", 0.1031, 0.202, 0.7434], ["Si", 0.4208, 0.3758, 0.5087], ["N", 0.523, 0.2819, 0.5248], ["Si", 0.7955, 0.253, 0.5943], ["N", 0.4942, 0.2801, 0.823], ["Si", 0.5553, 0.047, 0.8664], ["Si", 0.372, 0.1973, 0.8381], ["Si", 0.8492, 0.4027, 0.5222], ["N", 0.1833, 0.4345, 0.6839], ["Si", 0.391, 0.49, 0.7277], ["N", 0.6196, 0.8624, 0.6376], ["Si", 0.8482, 0.9046, 0.5024], ["N", 0.1262, 0.7651, 0.5168], ["N", 0.1329, 0.5794, 0.8294], ["Si", 0.8754, 0.8521, 0.9285], ["N", 0.2551, 0.9145, 0.4651], ["N", 0.564, 0.8614, 0.5525], ["Si", 0.3925, 0.6571, 0.7995], ["N", 0.5764, 0.6707, 0.9], ["N", 0.6713, 0.088, 0.8211], ["O", 0.3233, 0.4958, 0.598], ["O", 0.2671, 0.4095, 0.9549], ["N", 0.5484, 0.4295, 0.5991]]}, "definitions": "The barrier for holes is the channel's valence edge less the insulator's, and that for electrons is the insulator's conduction edge less the channel's. By our own rule, the glass's valence edge passes over one filled level for every 20 anions, which in oxides usually puts it 0.2 to 0.7 eV under the highest, and with nitrogen can put it further. Its conduction edge passes over up to as many empty levels that are spread over fewer than ten atoms.", "notes_on_the_results": {"why_null": "Most of this design's stacks have no gap, so charge can cross their interfaces and pin the line-up. The mean barriers are left null, as are those of each stack with no gap."}, "run_times": ["r²SCAN and HSE06 on the channel's crystal in our DFT code (8 atoms): 227 s on 16 vCPUs (AMD EPYC).", "melt, quench and vibrations of the glass with PET-MAD, 6 runs (129 atoms): 2,822 to 3,154 s each on 4 vCPUs (AMD EPYC).", "r²SCAN relaxation of the glass in our DFT code, 5 runs (129 atoms): 83 to 142 s each on 16 vCPUs (AMD EPYC, Intel Xeon).", "levels of the glass in our DFT code, once with HSE06 and twice with dielectric-dependent PBE0, 5 runs (129 atoms): 141 to 441 s each on 16 vCPUs (AMD EPYC, Intel Xeon).", "r²SCAN relaxation of the glass in our DFT code, with no result: 363 s on 16 vCPUs (Intel Xeon).", "melt and quench of the insulator on the channel with PET-MAD, 10 runs (256 atoms): 1,129 to 1,578 s each on 16 vCPUs (AMD EPYC, Intel Xeon).", "r²SCAN relaxation of the stack in our DFT code, 10 runs (256 atoms): 159 to 475 s each on 16 vCPUs (AMD EPYC, Intel Xeon)."]}